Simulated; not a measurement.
{"formula": "Mn2SiSe4", "space_group": "Pnma", "property": "shifts of the vibrations at Γ with pressure", "method": {"name": "harmonic modes at Γ, from force constants by displacements in r²SCAN, in cells with 2% less and more volume, with the shape and atoms relaxed, in the same magnetic order", "program": "The DFT code, with our own scripts for the modes and their slopes", "known_error": "We haven't tested a magnet's slopes against measurement, but in 14 insulators without moments, half of 62 measured slopes, all under 10 cm⁻¹ per GPa, were met within 0.4."}, "notes": ["A Grüneisen parameter is −d ln ν/d ln V, and a slope is that times the frequency over the bulk modulus, both at zero pressure and 0 K.", "Under 50 cm⁻¹ neither a Grüneisen parameter nor a slope counts as a value, since a small error in the forces can change them much.", "In our tests, two codes' Grüneisen parameters differed by up to 0.15 for lines above 170 cm⁻¹, and mostly by up to 0.4 for those from 90 to 150, and none under 90 was compared. For a line near 90 cm⁻¹ that pressure softens fast, they were −5.9 and −4.4.", "Polar modes are taken at their transverse frequencies.", "The remaining notes are on the crystal's structure and ground state.", "r²SCAN can choose the wrong magnetic order, or give one to a crystal that really has none."], "caution": "Some of these results are doubtful; see the notes after them.", "structure": {"cell": {"a": 13.281, "b": 7.755, "c": 6.238}, "sites": [["Mn", "4a", 0, 0, 0], ["Mn", "4c", 0.2313, 0.25, 0.4926], ["Si", "4c", 0.4114, 0.25, 0.9058], ["Se", "4c", 0.0696, 0.25, 0.7421], ["Se", "4c", 0.4077, 0.25, 0.2673], ["Se", "8d", 0.1679, 0.5191, 0.2493]], "relaxed_in": "r²SCAN", "starting_structure": "a calculated one from the Materials Project"}, "values": {"highest_mode_slope_cm-1_per_GPa": 5.0, "highest_mode_gruneisen_parameter": 0.58, "least_gruneisen_parameter_of_modes_from_50_cm-1": 0.1, "modes": [{"frequency_cm-1": 41, "symmetry": "Au", "allowed_in": "neither Raman nor infrared", "gruneisen_parameter": null, "slope_cm-1_per_GPa": null, "kinetic_energy_and_motion": "Se 68%, Mn 27%; shifts SiSe₄ groups"}, {"frequency_cm-1": 48, "symmetry": "B3u", "allowed_in": "infrared", "gruneisen_parameter": null, "slope_cm-1_per_GPa": null, "kinetic_energy_and_motion": "Se 64%, Mn 29%; shifts SiSe₄ groups"}, {"frequency_cm-1": 54, "symmetry": "B3g", "allowed_in": "Raman", "gruneisen_parameter": 0.7, "slope_cm-1_per_GPa": 0.7, "kinetic_energy_and_motion": "Se 52%, Mn 45%"}, {"frequency_cm-1": 58, "symmetry": "Au", "allowed_in": "neither Raman nor infrared", "gruneisen_parameter": 0.2, "slope_cm-1_per_GPa": 0.2, "kinetic_energy_and_motion": "Se 57%, Mn 43%"}, {"frequency_cm-1": 59, "symmetry": "B2u", "allowed_in": "infrared", "gruneisen_parameter": 0.1, "slope_cm-1_per_GPa": 0.1, "kinetic_energy_and_motion": "Se 51%, Mn 48%"}, {"frequency_cm-1": 60, "symmetry": "Ag", "allowed_in": "Raman", "gruneisen_parameter": 1.0, "slope_cm-1_per_GPa": 1.2, "kinetic_energy_and_motion": "Se 60%, Mn 37%"}, {"frequency_cm-1": 70, "symmetry": "Au", "allowed_in": "neither Raman nor infrared", "gruneisen_parameter": 0.7, "slope_cm-1_per_GPa": 0.9, "kinetic_energy_and_motion": "Mn 58%, Se 39%"}, {"frequency_cm-1": 71, "symmetry": "B2u", "allowed_in": "infrared", "gruneisen_parameter": 0.7, "slope_cm-1_per_GPa": 1.0, "kinetic_energy_and_motion": "Mn 60%, Se 39%"}, {"frequency_cm-1": 74, "symmetry": "B1u", "allowed_in": "infrared", "gruneisen_parameter": 0.3, "slope_cm-1_per_GPa": 0.4, "kinetic_energy_and_motion": "Se 53%, Mn 47%"}, {"frequency_cm-1": 79, "symmetry": "B1u", "allowed_in": "infrared", "gruneisen_parameter": 1.1, "slope_cm-1_per_GPa": 1.7, "kinetic_energy_and_motion": "Se 52%, Mn 45%"}, {"frequency_cm-1": 80, "symmetry": "B2u", "allowed_in": "infrared", "gruneisen_parameter": 0.6, "slope_cm-1_per_GPa": 0.9, "kinetic_energy_and_motion": "Mn 57%, Se 41%"}, {"frequency_cm-1": 82, "symmetry": "B1g", "allowed_in": "Raman", "gruneisen_parameter": 1.8, "slope_cm-1_per_GPa": 2.9, "kinetic_energy_and_motion": "Se 92%"}, {"frequency_cm-1": 83, "symmetry": "B2g", "allowed_in": "Raman", "gruneisen_parameter": 1.1, "slope_cm-1_per_GPa": 1.8, "kinetic_energy_and_motion": "Se 77%; shifts SiSe₄ groups"}, {"frequency_cm-1": 84, "symmetry": "Ag", "allowed_in": "Raman", "gruneisen_parameter": 1.1, "slope_cm-1_per_GPa": 1.7, "kinetic_energy_and_motion": "Se 68%, Mn 22%; shifts SiSe₄ groups"}, {"frequency_cm-1": 88, "symmetry": "B2g", "allowed_in": "Raman", "gruneisen_parameter": 0.8, "slope_cm-1_per_GPa": 1.4, "kinetic_energy_and_motion": "Se 61%, Mn 33%"}, {"frequency_cm-1": 95, "symmetry": "B3g", "allowed_in": "Raman", "gruneisen_parameter": 1.4, "slope_cm-1_per_GPa": 2.6, "kinetic_energy_and_motion": "Se 93%; turns SiSe₄ groups"}, {"frequency_cm-1": 95, "symmetry": "B1u", "allowed_in": "infrared", "gruneisen_parameter": 0.9, "slope_cm-1_per_GPa": 1.6, "kinetic_energy_and_motion": "Mn 64%, Se 34%"}, {"frequency_cm-1": 97, "symmetry": "B3u", "allowed_in": "infrared", "gruneisen_parameter": 0.5, "slope_cm-1_per_GPa": 0.9, "kinetic_energy_and_motion": "Mn 49%, Se 47%"}, {"frequency_cm-1": 97, "symmetry": "B1g", "allowed_in": "Raman", "gruneisen_parameter": 0.9, "slope_cm-1_per_GPa": 1.6, "kinetic_energy_and_motion": "Se 82%"}, {"frequency_cm-1": 98, "symmetry": "Au", "allowed_in": "neither Raman nor infrared", "gruneisen_parameter": 0.6, "slope_cm-1_per_GPa": 1.2, "kinetic_energy_and_motion": "Se 46%, Mn 46%"}, {"frequency_cm-1": 99, "symmetry": "B3u", "allowed_in": "infrared", "gruneisen_parameter": 0.9, "slope_cm-1_per_GPa": 1.7, "kinetic_energy_and_motion": "Mn 51%, Se 42%"}, {"frequency_cm-1": 101, "symmetry": "B3g", "allowed_in": "Raman", "gruneisen_parameter": 1.3, "slope_cm-1_per_GPa": 2.6, "kinetic_energy_and_motion": "Se 76%, Mn 16%"}, {"frequency_cm-1": 103, "symmetry": "Ag", "allowed_in": "Raman", "gruneisen_parameter": 1.1, "slope_cm-1_per_GPa": 2.1, "kinetic_energy_and_motion": "Se 83%, Mn 16%"}, {"frequency_cm-1": 108, "symmetry": "B1u", "allowed_in": "infrared", "gruneisen_parameter": 0.3, "slope_cm-1_per_GPa": 0.7, "kinetic_energy_and_motion": "Se 59%, Mn 25%, Si 15%"}, {"frequency_cm-1": 108, "symmetry": "B2g", "allowed_in": "Raman", "gruneisen_parameter": 1.4, "slope_cm-1_per_GPa": 2.9, "kinetic_energy_and_motion": "Se 91%"}, {"frequency_cm-1": 109, "symmetry": "B1g", "allowed_in": "Raman", "gruneisen_parameter": 1.5, "slope_cm-1_per_GPa": 3.1, "kinetic_energy_and_motion": "Se 71%, Mn 26%"}, {"frequency_cm-1": 111, "symmetry": "Ag", "allowed_in": "Raman", "gruneisen_parameter": 1.4, "slope_cm-1_per_GPa": 3.0, "kinetic_energy_and_motion": "Se 72%, Mn 21%"}, {"frequency_cm-1": 114, "symmetry": "Au", "allowed_in": "neither Raman nor infrared", "gruneisen_parameter": 1.8, "slope_cm-1_per_GPa": 4.0, "kinetic_energy_and_motion": "Se 79%, Mn 19%; turns SiSe₄ groups"}, {"frequency_cm-1": 116, "symmetry": "B3g", "allowed_in": "Raman", "gruneisen_parameter": 1.3, "slope_cm-1_per_GPa": 2.9, "kinetic_energy_and_motion": "Se 88%; bends SiSe₄ groups"}, {"frequency_cm-1": 119, "symmetry": "Ag", "allowed_in": "Raman", "gruneisen_parameter": 0.8, "slope_cm-1_per_GPa": 2.0, "kinetic_energy_and_motion": "Se 59%, Mn 37%"}, {"frequency_cm-1": 124, "symmetry": "B2g", "allowed_in": "Raman", "gruneisen_parameter": 1.2, "slope_cm-1_per_GPa": 3.0, "kinetic_energy_and_motion": "Se 85%; bends SiSe₄ groups"}, {"frequency_cm-1": 124, "symmetry": "B1g", "allowed_in": "Raman", "gruneisen_parameter": 1.5, "slope_cm-1_per_GPa": 3.6, "kinetic_energy_and_motion": "Se 65%, Mn 35%"}, {"frequency_cm-1": 125, "symmetry": "B2u", "allowed_in": "infrared", "gruneisen_parameter": 0.5, "slope_cm-1_per_GPa": 1.3, "kinetic_energy_and_motion": "Se 76%, Mn 15%; bends SiSe₄ groups"}, {"frequency_cm-1": 127, "symmetry": "B3u", "allowed_in": "infrared", "gruneisen_parameter": 1.1, "slope_cm-1_per_GPa": 2.6, "kinetic_energy_and_motion": "Se 63%, Mn 33%"}, {"frequency_cm-1": 134, "symmetry": "B1g", "allowed_in": "Raman", "gruneisen_parameter": 2.2, "slope_cm-1_per_GPa": 5.8, "kinetic_energy_and_motion": "Se 87%; bends SiSe₄ groups"}, {"frequency_cm-1": 134, "symmetry": "B2u", "allowed_in": "infrared", "gruneisen_parameter": 2.5, "slope_cm-1_per_GPa": 6.7, "kinetic_energy_and_motion": "Mn 60%, Se 39%; stretches Mn–Se"}, {"frequency_cm-1": 136, "symmetry": "B2g", "allowed_in": "Raman", "gruneisen_parameter": 0.7, "slope_cm-1_per_GPa": 1.8, "kinetic_energy_and_motion": "Se 87%; bends SiSe₄ groups"}, {"frequency_cm-1": 141, "symmetry": "B1u", "allowed_in": "infrared", "gruneisen_parameter": 1.3, "slope_cm-1_per_GPa": 3.5, "kinetic_energy_and_motion": "Se 74%, Mn 24%; bends SiSe₄ groups"}, {"frequency_cm-1": 143, "symmetry": "Au", "allowed_in": "neither Raman nor infrared", "gruneisen_parameter": 2.6, "slope_cm-1_per_GPa": 7.2, "kinetic_energy_and_motion": "Se 54%, Mn 44%; stretches Mn–Se"}, {"frequency_cm-1": 144, "symmetry": "B3u", "allowed_in": "infrared", "gruneisen_parameter": 1.6, "slope_cm-1_per_GPa": 4.5, "kinetic_energy_and_motion": "Se 50%, Mn 49%; stretches Mn–Se"}, {"frequency_cm-1": 150, "symmetry": "B1u", "allowed_in": "infrared", "gruneisen_parameter": 1.9, "slope_cm-1_per_GPa": 5.6, "kinetic_energy_and_motion": "Mn 66%, Se 34%; stretches Mn–Se"}, {"frequency_cm-1": 154, "symmetry": "B3g", "allowed_in": "Raman", "gruneisen_parameter": 2.5, "slope_cm-1_per_GPa": 7.4, "kinetic_energy_and_motion": "Se 79%, Mn 20%; stretches Mn–Se"}, {"frequency_cm-1": 154, "symmetry": "Ag", "allowed_in": "Raman", "gruneisen_parameter": 1.1, "slope_cm-1_per_GPa": 3.3, "kinetic_energy_and_motion": "Se 81%, Mn 17%; bends SiSe₄ groups"}, {"frequency_cm-1": 156, "symmetry": "Au", "allowed_in": "neither Raman nor infrared", "gruneisen_parameter": 1.2, "slope_cm-1_per_GPa": 3.7, "kinetic_energy_and_motion": "Mn 53%, Se 47%; stretches Mn–Se"}, {"frequency_cm-1": 157, "symmetry": "B3u", "allowed_in": "infrared", "gruneisen_parameter": 1.4, "slope_cm-1_per_GPa": 4.2, "kinetic_energy_and_motion": "Se 55%, Mn 43%; stretches Mn–Se"}, {"frequency_cm-1": 157, "symmetry": "B2g", "allowed_in": "Raman", "gruneisen_parameter": 2.0, "slope_cm-1_per_GPa": 6.1, "kinetic_energy_and_motion": "Mn 62%, Se 36%; stretches Mn–Se"}, {"frequency_cm-1": 157, "symmetry": "B2u", "allowed_in": "infrared", "gruneisen_parameter": 2.3, "slope_cm-1_per_GPa": 6.9, "kinetic_energy_and_motion": "Se 61%, Mn 39%; stretches Mn–Se"}, {"frequency_cm-1": 160, "symmetry": "B3g", "allowed_in": "Raman", "gruneisen_parameter": 0.9, "slope_cm-1_per_GPa": 2.7, "kinetic_energy_and_motion": "Se 93%; bends SiSe₄ groups"}, {"frequency_cm-1": 160, "symmetry": "B3u", "allowed_in": "infrared", "gruneisen_parameter": 1.8, "slope_cm-1_per_GPa": 5.7, "kinetic_energy_and_motion": "Mn 63%, Se 37%; stretches Mn–Se"}, {"frequency_cm-1": 161, "symmetry": "B1g", "allowed_in": "Raman", "gruneisen_parameter": 0.9, "slope_cm-1_per_GPa": 2.9, "kinetic_energy_and_motion": "Se 85%; bends SiSe₄ groups"}, {"frequency_cm-1": 163, "symmetry": "Au", "allowed_in": "neither Raman nor infrared", "gruneisen_parameter": 2.1, "slope_cm-1_per_GPa": 6.6, "kinetic_energy_and_motion": "Se 58%, Mn 42%; stretches Mn–Se"}, {"frequency_cm-1": 165, "symmetry": "B2u", "allowed_in": "infrared", "gruneisen_parameter": 1.9, "slope_cm-1_per_GPa": 6.0, "kinetic_energy_and_motion": "Se 65%, Mn 34%; stretches Mn–Se"}, {"frequency_cm-1": 165, "symmetry": "B1u", "allowed_in": "infrared", "gruneisen_parameter": 1.6, "slope_cm-1_per_GPa": 5.2, "kinetic_energy_and_motion": "Se 56%, Mn 44%; stretches Mn–Se"}, {"frequency_cm-1": 165, "symmetry": "Ag", "allowed_in": "Raman", "gruneisen_parameter": 2.3, "slope_cm-1_per_GPa": 7.4, "kinetic_energy_and_motion": "Se 62%, Mn 36%; bends SiSe₄ groups"}, {"frequency_cm-1": 173, "symmetry": "B3u", "allowed_in": "infrared", "gruneisen_parameter": 1.37, "slope_cm-1_per_GPa": 4.6, "kinetic_energy_and_motion": "Se 53%, Mn 47%; stretches Mn–Se"}, {"frequency_cm-1": 173, "symmetry": "Au", "allowed_in": "neither Raman nor infrared", "gruneisen_parameter": 1.57, "slope_cm-1_per_GPa": 5.3, "kinetic_energy_and_motion": "Mn 66%, Se 34%; stretches Mn–Se"}, {"frequency_cm-1": 174, "symmetry": "B2u", "allowed_in": "infrared", "gruneisen_parameter": 1.74, "slope_cm-1_per_GPa": 5.9, "kinetic_energy_and_motion": "Mn 61%, Se 39%; stretches Mn–Se"}, {"frequency_cm-1": 178, "symmetry": "B1u", "allowed_in": "infrared", "gruneisen_parameter": 1.33, "slope_cm-1_per_GPa": 4.6, "kinetic_energy_and_motion": "Mn 49%, Se 48%; stretches Mn–Se"}, {"frequency_cm-1": 183, "symmetry": "B2g", "allowed_in": "Raman", "gruneisen_parameter": 1.03, "slope_cm-1_per_GPa": 3.7, "kinetic_energy_and_motion": "Se 55%, Mn 43%; stretches Mn–Se"}, {"frequency_cm-1": 184, "symmetry": "B1u", "allowed_in": "infrared", "gruneisen_parameter": 1.29, "slope_cm-1_per_GPa": 4.6, "kinetic_energy_and_motion": "Mn 49%, Se 48%; stretches Mn–Se"}, {"frequency_cm-1": 190, "symmetry": "B3u", "allowed_in": "infrared", "gruneisen_parameter": 1.1, "slope_cm-1_per_GPa": 4.1, "kinetic_energy_and_motion": "Mn 69%, Se 30%; stretches Mn–Se"}, {"frequency_cm-1": 196, "symmetry": "B2g", "allowed_in": "Raman", "gruneisen_parameter": 0.92, "slope_cm-1_per_GPa": 3.5, "kinetic_energy_and_motion": "Se 80%, Mn 15%; bends SiSe₄ groups"}, {"frequency_cm-1": 200, "symmetry": "Ag", "allowed_in": "Raman", "gruneisen_parameter": 1.19, "slope_cm-1_per_GPa": 4.6, "kinetic_energy_and_motion": "Se 83%; bends SiSe₄ groups"}, {"frequency_cm-1": 204, "symmetry": "B1u", "allowed_in": "infrared", "gruneisen_parameter": 1.49, "slope_cm-1_per_GPa": 5.9, "kinetic_energy_and_motion": "Se 49%, Mn 48%; stretches Mn–Se"}, {"frequency_cm-1": 207, "symmetry": "B3u", "allowed_in": "infrared", "gruneisen_parameter": 1.55, "slope_cm-1_per_GPa": 6.2, "kinetic_energy_and_motion": "Se 65%, Mn 33%; bends SiSe₄ groups"}, {"frequency_cm-1": 224, "symmetry": "B3u", "allowed_in": "infrared", "gruneisen_parameter": 0.77, "slope_cm-1_per_GPa": 3.4, "kinetic_energy_and_motion": "Se 95%; stretches Si–Se symmetrically"}, {"frequency_cm-1": 224, "symmetry": "Ag", "allowed_in": "Raman", "gruneisen_parameter": 0.67, "slope_cm-1_per_GPa": 2.9, "kinetic_energy_and_motion": "Se 99%; stretches Si–Se symmetrically"}, {"frequency_cm-1": 225, "symmetry": "B2g", "allowed_in": "Raman", "gruneisen_parameter": 0.73, "slope_cm-1_per_GPa": 3.2, "kinetic_energy_and_motion": "Se 94%; stretches Si–Se symmetrically"}, {"frequency_cm-1": 227, "symmetry": "B1u", "allowed_in": "infrared", "gruneisen_parameter": 0.9, "slope_cm-1_per_GPa": 4.0, "kinetic_energy_and_motion": "Se 89%; stretches Si–Se symmetrically"}, {"frequency_cm-1": 383, "symmetry": "B2u", "allowed_in": "infrared", "gruneisen_parameter": 0.4, "slope_cm-1_per_GPa": 3.0, "kinetic_energy_and_motion": "Si 81%, Se 19%; stretches Si–Se antisymmetrically"}, {"frequency_cm-1": 385, "symmetry": "B3g", "allowed_in": "Raman", "gruneisen_parameter": 0.42, "slope_cm-1_per_GPa": 3.1, "kinetic_energy_and_motion": "Si 82%, Se 18%; stretches Si–Se antisymmetrically"}, {"frequency_cm-1": 387, "symmetry": "Ag", "allowed_in": "Raman", "gruneisen_parameter": 0.5, "slope_cm-1_per_GPa": 3.8, "kinetic_energy_and_motion": "Si 82%, Se 18%; stretches Si–Se antisymmetrically"}, {"frequency_cm-1": 389, "symmetry": "B2g", "allowed_in": "Raman", "gruneisen_parameter": 0.49, "slope_cm-1_per_GPa": 3.7, "kinetic_energy_and_motion": "Si 82%, Se 18%; stretches Si–Se antisymmetrically"}, {"frequency_cm-1": 392, "symmetry": "B1g", "allowed_in": "Raman", "gruneisen_parameter": 0.37, "slope_cm-1_per_GPa": 2.8, "kinetic_energy_and_motion": "Si 81%, Se 18%; stretches Si–Se antisymmetrically"}, {"frequency_cm-1": 396, "symmetry": "Au", "allowed_in": "neither Raman nor infrared", "gruneisen_parameter": 0.36, "slope_cm-1_per_GPa": 2.8, "kinetic_energy_and_motion": "Si 80%, Se 17%; stretches Si–Se antisymmetrically"}, {"frequency_cm-1": 401, "symmetry": "B3u", "allowed_in": "infrared", "gruneisen_parameter": 0.46, "slope_cm-1_per_GPa": 3.6, "kinetic_energy_and_motion": "Si 80%, Se 18%; stretches Si–Se antisymmetrically"}, {"frequency_cm-1": 415, "symmetry": "B1u", "allowed_in": "infrared", "gruneisen_parameter": 0.44, "slope_cm-1_per_GPa": 3.6, "kinetic_energy_and_motion": "Si 79%, Se 19%; stretches Si–Se antisymmetrically"}, {"frequency_cm-1": 428, "symmetry": "Ag", "allowed_in": "Raman", "gruneisen_parameter": 0.62, "slope_cm-1_per_GPa": 5.2, "kinetic_energy_and_motion": "Si 85%, Se 15%; stretches Si–Se antisymmetrically"}, {"frequency_cm-1": 431, "symmetry": "B1u", "allowed_in": "infrared", "gruneisen_parameter": 0.61, "slope_cm-1_per_GPa": 5.1, "kinetic_energy_and_motion": "Si 85%; stretches Si–Se antisymmetrically"}, {"frequency_cm-1": 435, "symmetry": "B2g", "allowed_in": "Raman", "gruneisen_parameter": 0.6, "slope_cm-1_per_GPa": 5.1, "kinetic_energy_and_motion": "Si 85%; stretches Si–Se antisymmetrically"}, {"frequency_cm-1": 443, "symmetry": "B3u", "allowed_in": "infrared", "gruneisen_parameter": 0.58, "slope_cm-1_per_GPa": 5.0, "kinetic_energy_and_motion": "Si 85%; stretches Si–Se antisymmetrically"}], "bulk_modulus_GPa": 51, "percent_change_of_axes_for_1_percent_of_volume": {"a": 0.38, "b": 0.4, "c": 0.22}}, "ground_state": {"method": "r²SCAN", "program": "dft", "energy_above_hull_meV_per_atom": 7, "magnetic_order": "antiferromagnetic"}, "notes_on_the_results": {"notes": ["Those differ slightly, which adds to the error of any difference between the runs, and can by itself fail a check.", "A separate calculation of its harmonic spectrum, by frozen waves, found no imaginary mode at its own wavevectors.", "The remaining notes are on the crystal's structure and ground state.", "Without a U, the gap in r²SCAN of a compound with moments on an open d shell can be several times too narrow."]}, "run_times": {"this_property": ["r²SCAN relaxation in a fixed cell, 6 runs (28 atoms, 72 k-points, spin-polarised): from 60 s (1 step) to 2.3 min (5 steps) on 16 vCPUs (AMD EPYC), summing to 10 min.", "r²SCAN finite-difference Γ-point phonons with their ground state (28 atoms, 40 k-points, spin-polarised): 30 min on 16 vCPUs (AMD EPYC).", "r²SCAN finite-difference Γ-point phonons with their ground state, 3 runs (28 atoms, 144 k-points, spin-polarised): 3.3 to 6.2 h each on 16 vCPUs, summing to 13 h.", "Together these used 219 vCPU-hours."]}}